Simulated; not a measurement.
{"formula": "DyCoGe", "space_group": "Pnma", "property": "electric field gradients and quadrupole couplings", "method": {"name": "r²SCAN", "program": "our DFT code", "known_error": "In our tests on 74 crystals, none a known magnet or with a U, 83 quadrupole couplings lay typically 10% from the measured ones, but small ones can be far off, and in four salts with nearly degenerate d orbitals Fe's Mössbauer splittings were mostly 1.6 to 3 times too large."}, "notes": ["The gradients are for atoms at rest. Vzz is the tensor's principal value of largest size. A coupling is the size of eQVzz/h, for the isotope's tabulated quadrupole moment Q (Stone, IAEA, INDC(NDS)-0833, 2021).", "The gradients are those of the magnetic state, whose order, uneven filling of the orbitals or slight distortion can give a site a gradient or an asymmetry that the structure's symmetry forbids. Where it makes a site's atoms differ, the largest is given. An NQR line leaves out the hyperfine field of that order, which would split it.", "In our tests on five metals of lanthanides with 4f in the core, each relaxed in both codes, our DFT code's and VASP's gradients at atoms other than the lanthanide and Pt differed by up to a quarter, and small ones and their asymmetries by more.", "Any hyperfine field from the 4f moments of Dy is left out.", "The remaining notes are on the crystal's structure and ground state.", "A real form can lie above another if it is made at high pressure or temperature. DFT can also misrank two forms, as r²SCAN puts rutile above anatase, and hcp Co above bcc.", "Dy is calculated as trivalent, with its 4f electrons held in the core, so their moment and levels are left out. Its PAW file is pslibrary's, regenerated with an added f projector that was set by agreement with VASP.", "r²SCAN puts the magnetic metals Cr, Fe and Co too low in energy beside many of their compounds, so one that has been made can seem unstable, most of all where that element is among its competing phases.", "A non-collinear magnetic order, of which none was calculated, may be lower.", "r²SCAN can give a metal moments that are too large, or that the real one lacks, and can choose the wrong order."], "caution": "Some of these results are doubtful; see the notes after them.", "values": {"sites": {"Dy": {"Vzz_1e21_V_per_m2": null}, "Co": {"Vzz_1e21_V_per_m2": -5.19, "asymmetry": 0.62, "Vzz_axis": "at 68° to its shortest bond (to Ge)", "isotope": "59Co", "quadrupole_coupling_size_MHz": 52.8, "highest_NQR_line_MHz": 10.8}, "Ge": {"Vzz_1e21_V_per_m2": -4.21, "asymmetry": 0.58, "isotope": "73Ge", "quadrupole_coupling_size_MHz": 19.9, "highest_NQR_line_MHz": 3.23}}}, "structure": {"cell": {"a": 6.965, "b": 4.243, "c": 7.167}, "sites": [["Dy", "4c", 0.0151, 0.25, 0.2013], ["Co", "4c", 0.3458, 0.25, 0.9374], ["Ge", "4c", 0.204, 0.25, 0.6014]], "relaxed_in": "r²SCAN", "starting_structure": "a calculated one from the Materials Project"}, "ground_state": {"method": "r²SCAN", "program": "our DFT code", "energy_above_hull_meV_per_atom": 17, "magnetic_order_without_4f_moments": "antiferromagnetic"}, "notes_on_the_results": {"notes": ["In 10²¹ V/m², Vzz comes out as −8.45 (asymmetry 0.72) at Dy. That isn't given as a value, since the 4f electrons are frozen as a round shell, which leaves out their own gradient.", "By Löwdin's projections, Co's d orbitals hold 7.83 electrons, and dxy + dx²−y² − (dxz + dyz)/2 − dz² is −0.17, with z along the axis of Vzz. These counts move charge from anions to cations, so they compare only between sites with like neighbours, and to about 0.03 electron. A positive imbalance makes Vzz more positive, but uneven p orbitals, which aren't counted, often outweigh it.", "At Ge, a coarser mesh of k-points may change the gradient by up to a quarter, or by 0.04 × 10²¹ V/m² where it is small.", "The remaining notes are on the crystal's structure and ground state.", "The crystal lies 17 meV per atom above another structure of this formula, one built by analogy with a form of CeCoGe, in space group P4/nmm.", "In its magnetic order, a distortion strains the crystal by up to 0.4% and shifts atoms by up to 0.02 Å, which is averaged out in the structure that is given."]}, "run_times": {"this_property": ["Our DFT code, r²SCAN single point with electric field gradients, 2 runs (24 atoms, spin-polarised): 84 s (200 k-points) and 3.5 min (450 k-points) on 16 vCPUs (AMD EPYC).", "Our DFT code, r²SCAN single point (24 atoms, 200 k-points, spin-polarised): 1.9 min on 16 vCPUs (AMD EPYC).", "Together these used 1.8 vCPU-hours."]}}